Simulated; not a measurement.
{"formula": "IrSbTe", "space_group": "Pca2_1", "property": "electric field gradients and quadrupole couplings", "method": {"name": "r²SCAN", "program": "dft", "known_error": "These runs use's own PAW data, which differ from the ground state's."}, "notes": ["The gradients are for atoms at rest. Vzz is the tensor's principal value of largest size. A coupling is the size of eQVzz/h, for the isotope's tabulated quadrupole moment Q (Stone, IAEA, INDC(NDS)-0833, 2021).", "Spin–orbit coupling is left out, which can move the gradients at and beside Ir, Sb and Te. In our tests it moved some heavy elements' by next to nothing, and Bi's in Bi₂Se₃ by over half."], "caution": "The crystal's structure or ground state is in some doubt; see the notes after the results.", "values": {"sites": {"Ir": {"Vzz_1e21_V_per_m2": -8.49, "asymmetry": 0.11, "Vzz_axis": "at 58° to its shortest bond (to Sb)", "isotope": "191Ir", "quadrupole_coupling_size_MHz": 168, "highest_NQR_line_MHz": 84.0}, "Sb": {"Vzz_1e21_V_per_m2": 32.9, "asymmetry": 0.01, "isotope": "121Sb", "quadrupole_coupling_size_MHz": 432, "highest_NQR_line_MHz": 130}, "Te": {"Vzz_1e21_V_per_m2": 6.68, "asymmetry": 0.14}}}, "structure": {"cell": {"a": 6.447, "b": 6.456, "c": 6.443}, "sites": [["Ir", "4a", 0.0025, 0.2472, 0], ["Sb", "4a", 0.1284, 0.1204, 0.3706], ["Te", "4a", 0.1236, 0.6271, 0.1224]], "relaxed_in": "r²SCAN", "starting_structure": "a guess, made by putting other elements into another crystal's structure, and relaxing or resizing it with learned potentials"}, "ground_state": {"method": "r²SCAN", "program": "dft", "energy_above_hull_meV_per_atom": 0, "magnetic_order": "none"}, "notes_on_the_results": {"notes": ["Among the atoms of Ir, Vzz lies along 4 different directions.", "By Löwdin's projections in the DFT code, Ir's d orbitals hold 8.17 electrons, and dxy + dx²−y² − (dxz + dyz)/2 − dz² is −0.15, with z along the axis of Vzz. These counts move charge from anions to cations, so they compare only between sites with like neighbours, and to about 0.03 electron. A positive imbalance makes Vzz more positive, but uneven p orbitals, which aren't counted, often outweigh it.", "The gradient at Ir is less sure than the known error says.", "The remaining notes are on the crystal's structure and ground state.", "Without spin–orbit coupling, a narrow gap in r²SCAN of a compound of Sb, Te, Hg or Tl can be too wide as well as too narrow."]}, "run_times": {"this_property": ["r²SCAN single point with electric field gradients (12 atoms, 128 k-points): 68 s on 4 vCPUs (Intel Xeon).", "r²SCAN single point (12 atoms, 128 k-points): 60 s on 4 vCPUs (Intel Xeon).", "Together these used 8.5 vCPU-minutes."]}}